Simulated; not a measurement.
{"formula": "C10H10BiN11", "space_group": "Cmc2_1", "property": "refractive index and optical absorption", "method": {"name": "r²SCAN with spin–orbit coupling, by independent particles, with the shift that would give HSE06's gap without the coupling, and without excitons, local fields or phonons", "program": "dft", "known_error": "In our tests it missed 15 measured gaps of compounds of Tl, Pb or Bi by 0.4 eV on average, mostly too low, and eight refractive indices were 4% too high."}, "notes": ["Each transition is smeared by 0.1 eV, which limits how well an onset is placed.", "Local fields, which are strong in a molecule or a molecular ion, would lower the index most along its bonds, and can halve the birefringence.", "The onsets rest on HSE06's gap, which is too narrow in such crystals, and leave out excitons, which lower a real edge and so take back much of that error, or reverse it. In our two tests, that gap lay 0.3 and 0.4 eV above the measured edge of absorption.", "The remaining notes are on the crystal's structure and ground state.", "r²SCAN makes azides too stable beside N₂. So an azide can seem stable though the real one would release energy by giving off N₂.", "Without spin–orbit coupling, the gap in r²SCAN+rVV10 of a compound of Pb, Bi or Po can be far wider than the real one, as it is in PbTe and Bi₂Te₃.", "With spin–orbit coupling a gap in r²SCAN+rVV10 is usually too narrow, so it needn't be nearer the real one than the gap without."], "structure": {"cell": {"a": 21.804, "b": 10.509, "c": 6.215}, "sites": [["Bi", "4a", 0, 0.1356, 0.0114], ["C", "8b", 0.1076, 0.3088, 0.2732], ["C", "8b", 0.1466, 0.2693, 0.9347], ["C", "8b", 0.1609, 0.3703, 0.336], ["C", "8b", 0.2015, 0.3286, 0.9853], ["C", "8b", 0.2088, 0.3804, 0.1897], ["N", "4a", 0, 0.2605, 0.705], ["N", "4a", 0, 0.3743, 0.7362], ["N", "4a", 0, 0.4829, 0.7556], ["N", "8b", 0.0652, 0.0062, 0.8066], ["N", "8b", 0.1007, 0.2596, 0.0764], ["N", "8b", 0.115, 0.0209, 0.3766], ["N", "8b", 0.1628, 0.0489, 0.4377], ["H", "8b", 0.0695, 0.2971, 0.384], ["H", "8b", 0.1386, 0.2273, 0.7773], ["H", "8b", 0.1644, 0.4091, 0.4968], ["H", "8b", 0.238, 0.3349, 0.8678], ["H", "8b", 0.2513, 0.4277, 0.233]], "relaxed_in": "r²SCAN+rVV10", "starting_structure": "a measured one from the Crystallography Open Database"}, "values": {"refractive_index_at_long_wavelengths": 1.93, "electronic_permittivity": 3.71, "refractive_index_at_589_nm": 2.01, "refractive_index_at_589_nm_by_polarisation": {"along a": 2.18, "along b": 1.94, "along c": 1.88}, "birefringence_at_long_wavelengths": 0.263, "birefringence_at_589_nm": 0.303, "abbe_number": 16, "onset_of_direct_absorption_at_1_per_μm_eV": 3.68, "onset_above_band_gap_eV": 0.04, "onset_of_direct_absorption_at_10_per_μm_eV": 3.86, "direct_absorption_at_589_nm_per_μm": 0, "efficiency_of_an_ideal_solar_cell_0.5_μm_thick_by_direct_absorption_percent": 0.6}, "ground_state": {"method": "r²SCAN+rVV10", "program": "dft", "energy_above_hull_meV_per_atom": 345, "magnetic_order": "none"}, "notes_on_the_results": {"notes": ["Every transition is moved up by 0.78 eV, which without the coupling would make the least direct gap 4.02 eV, as in HSE06. The coupling narrows r²SCAN's least direct gap by 0.34 eV, to 2.90 eV, which the shift makes 3.68 eV. It narrows r²SCAN's band gap by 0.30 eV, and the same change turns the 3.94 eV in HSE06 into 3.64 eV.", "The polarisations' onsets lie close together: their spread, from where one reaches 1 per μm to where all do, is 0.07 eV.", "Up to 11 eV, the mean ε₂, smoothed by 0.1 eV, has peaks of 2.2 at 4.0 eV, 3.3 at 4.9 eV, 6.0 at 5.7 eV and 6.8 at 6.5 eV.", "Without the coupling, by the same functional and shift, absorption would reach 1 per μm at 4.02 eV, which is 0.08 eV above its band gap of 3.94 eV; the index at 589 nm would be 1.98; the Abbe number would be 18.7; a film's efficiency would be 0.0%.", "HSE06's own gap with the coupling is 3.49 eV, where this spectrum takes 3.64."]}, "run_times": {"this_property": ["r²SCAN single point, 2 runs (64 atoms): 19 s (16 k-points) and 22 s (60 k-points) on 16 vCPUs (Intel Xeon).", "r²SCAN single point with band energies, 2 runs (64 atoms, 16 k-points): 43 s (bands at 59 k-points) and 45 s (bands at 39 k-points) on 16 vCPUs (Intel Xeon).", "HSE06 single point with band energies (64 atoms, 9 k-points, bands at 7 k-points): 62 s on 16 vCPUs (Intel Xeon).", "r²SCAN+SOC single point with band energies (64 atoms, 16 k-points, with a search for the band edges over many further k-points): 75 s on 16 vCPUs (Intel Xeon).", "r²SCAN+SOC single point with independent-particle optics (64 atoms, 24 k-points, 648-point k-mesh for the optics, 570 bands): 35 min on 16 vCPUs (Intel Xeon).", "r²SCAN single point with independent-particle optics, 2 runs (64 atoms, 24 k-points, 285 bands): 63 s (12-point k-mesh for the optics, k·p interpolation between the k-points) and 6.3 min (648-point k-mesh for the optics) on 16 vCPUs (Intel Xeon).", "Together these used 13 vCPU-hours."]}}